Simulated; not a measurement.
{"formula": "RhPdP", "space_group": "Pnma", "property": "optical response and colour of a metal", "method": {"name": "r²SCAN", "program": "dft", "known_error": "In our tests on 21 metals, its reflectance near 633 nm missed the measured one by 4 percentage points in the median, but by 19 to 28 in copper, TiN and AuAl₂, and in an earlier test by 38 in VN."}, "notes": ["The spectrum is that of independent particles, without local fields or spin–orbit coupling. The free electrons' damping isn't calculated, but taken as 0.1 eV. The transitions between bands are smeared by 0.1 eV, and their lifetimes, which would smooth peaks and dips, are left out.", "A reflectance is a flat surface's at normal incidence, and the colour is that of its mirror reflection in daylight. They and ε are means over polarisations. The film is free-standing and has that mean ε, and the sunlight is AM1.5G. The sphere is far smaller than the wavelength, and a value for a range is a mean over photon energy. The dip is the lowest clear local minimum from 390 to 750 nm, and its place is only rough.", "The lowest plasmon is taken as the first energy at which ε₁ rises through zero with an ε₂ under 2, or under 5 if that zero is sharp. The strongest peak of energy loss can lie far higher. Over 8 eV ε₁ often grazes zero, so the plasmon can be many eV wide, and another zero could have counted. Its energy hasn't been tested against measurement."], "caution": "The crystal's structure or ground state is in some doubt; see the notes after the results.", "structure": {"cell": {"a": 6.507, "b": 3.712, "c": 6.85}, "sites": [["Rh", "4c", 0.1383, 0.25, 0.0793], ["Pd", "4c", 0.0398, 0.25, 0.6529], ["P", "4c", 0.2745, 0.25, 0.3836]], "relaxed_in": "r²SCAN", "starting_structure": "a guess, made by putting other elements into another crystal's structure, and relaxing or resizing it with learned potentials"}, "values": {"unscreened_plasma_energy_of_free_electrons_eV": 2.61, "least_unscreened_plasma_energy_over_polarisations_eV": 2.43, "polarisation_of_plasmon_and_onset": "along b", "lowest_plasmon_eV": 20.01, "interband_onset_eV": null, "reflectance_percent": {"450 nm": 48, "550 nm": 46, "633 nm": 52, "650 nm": 52}, "permittivity_at_633_nm": {"ε1": 3.2, "ε2": 20}, "dip_in_reflectance": {"wavelength_nm": 520, "reflectance_percent": 45}, "interband_ε2": {"0.5 eV": 24, "0.75 eV": 31, "1 eV": 31, "1.25 eV": 33, "1.5 eV": 28, "2 eV": 19, "3 eV": 16, "5 eV": 9.4}, "colour_CIELAB": {"L*": 75, "a*": 5, "b*": 0, "C*": 5}, "sunlight_absorbed_by_an_opaque_piece_percent": 47, "daylight_through_a_10_nm_film_percent": 26, "width_of_hyperbolic_range_eV": 0.0, "absorption_of_a_small_sphere_in_water_um2_per_um3": {"400 to 700 nm": 13, "700 to 1350 nm": 4.5}, "mean_interband_ε2_from_800_to_2500_nm": 30}, "ground_state": {"method": "r²SCAN", "program": "dft", "energy_above_hull_meV_per_atom": 0, "magnetic_order": "none"}, "notes_on_the_results": {"notes": ["The free electrons' plasma energy is 2.61 eV (2.4 along a, 2.8 along b and 2.6 along c). The plasmon is given for light polarised along b, where the crystal conducts best. That polarisation's ε₁ first rises through zero at 0.55 eV, but with an ε₂ of 35 that is too damped to count as a plasmon. The lowest zero that is sharp, or has little loss, is the plasmon at 20.01 eV.", "Up to 8 eV, the mean ε₂ of the transitions between bands has a local peak of 32 at 1.2 eV. For light polarised along b, the ε₂ of the transitions between bands is already over 1 at 0.3 eV, the lowest energy that is looked at, so no onset is given. A clear window, in which it stays under 1 just above the plasmon, is looked for only where the plasmon lies under 5 eV.", "At 633 nm, by axis, ε is 9.0 + 15i along a, −2.0 + 19i along b and 2.7 + 26i along c. Depending on the polarisation, it reflects 43% along a, 55% along b and 57% along c, a contrast of 13 points by the unrounded values.", "The absorption of a small sphere of it in water has no strong, clear peak between 0.5 and 5 eV, but rises to 47 μm² per μm³ by 5 eV. The sphere's plasmon needs ε₁ near −3.5 and a small ε₂.", "From 2.82 eV to 4.28 eV, ε₁ is negative for one polarisation and positive for another, and that is the widest of several such stretches. But to count as hyperbolic it has to be larger in size than ε₂ in both, and no such range is 0.05 eV wide. Within that stretch it comes nearest at 3.24 eV, where ε is 4.4 + 13i along a, 1.2 + 12i along b and −5.7 + 15i along c.", "The remaining notes are on the crystal's structure and ground state.", "Learned potentials relaxed some other structures of this formula and put them higher, and DFT didn't calculate them, so one may still be lower."]}, "run_times": {"this_property": ["r²SCAN single point with independent-particle optics (12 atoms, 360 k-points, 180-point k-mesh for the optics, 173 bands, k·p interpolation between the k-points): 2.1 min on 4 vCPUs (AMD EPYC)."]}}